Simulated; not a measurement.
{"formula": "Y2Ti4O11", "space_group": "C2/c", "property": "refractive index and optical absorption", "method": {"name": "r²SCAN by independent particles, moved to HSE06's gap, without excitons, local fields, phonons or spin–orbit coupling", "program": "dft", "known_error": "In our tests on 54 crystals with direct gaps over 1.2 eV, it missed the refractive index measured below the gap by 3% on average, while Abbe numbers were about a quarter too high, and absorption near the edge was often only half the measured."}, "notes": ["The onsets share the error of HSE06's gap. In our tests on 35 oxides of early transition metals to which it gave over 4 eV, HSE06's gap was always wider than the measured one, mostly an edge of absorption, by 1.0 eV on average.", "Coordinates of k are in the reciprocal axes of the conventional cell.", "The remaining notes are on the crystal's structure and ground state.", "In a wide-gap oxide of Ti, V, Nb, Ta, Mo or W, the gap in r²SCAN is typically 0 to 15% below the measured edge of absorption, by our tests."], "structure": {"cell": {"a": 13.288, "b": 5.041, "c": 12.508, "beta": 109}, "sites": [["Y", "8f", 0.197, 0.0093, 0.095], ["Ti", "8f", 0.0308, 0.4486, 0.9027], ["Ti", "8f", 0.1134, 0.0583, 0.3104], ["O", "4e", 0, 0.3473, 0.25], ["O", "8f", 0.0467, 0.1384, 0.6664], ["O", "8f", 0.0698, 0.3452, 0.0568], ["O", "8f", 0.1398, 0.2682, 0.4442], ["O", "8f", 0.1621, 0.2381, 0.9018], ["O", "8f", 0.2223, 0.1817, 0.2762]], "relaxed_in": "r²SCAN", "starting_structure": "a guess, made by putting other elements into another crystal's structure, and relaxing or resizing it with learned potentials"}, "values": {"refractive_index_at_long_wavelengths": 2.14, "electronic_permittivity": 4.59, "refractive_index_at_589_nm": 2.2, "refractive_index_at_589_nm_by_polarisation": {"nearly perpendicular to the bc plane": 2.15, "along b": 2.22, "at 6° from c": 2.23}, "birefringence_at_long_wavelengths": 0.071, "birefringence_at_589_nm": 0.08, "abbe_number": 28, "onset_of_direct_absorption_at_1_per_μm_eV": 4.88, "onset_above_band_gap_eV": 0.0, "onset_of_direct_absorption_at_10_per_μm_eV": 5.0, "direct_absorption_at_589_nm_per_μm": 0, "efficiency_of_an_ideal_solar_cell_0.5_μm_thick_by_direct_absorption_percent": 0.0}, "ground_state": {"method": "r²SCAN", "program": "dft", "energy_above_hull_meV_per_atom": 3, "magnetic_order": "none"}, "notes_on_the_results": {"notes": ["Every transition is moved up by 1.23 eV, which makes the least direct gap 4.88 eV, as in HSE06. That is also its band gap.", "The transition across r²SCAN's least direct gap, at the zone-boundary point k = (1, 0, 0), is weak: its Kane energy 2|p|²/m is 0.21 eV, as a mean over polarisations. Several states lie at each end, and the Kane energy is summed over those at one end. The first transition at that point whose mean Kane energy is 1 eV or more lies 0.35 eV higher.", "The polarisations' onsets lie close together: their spread, from where one reaches 1 per μm to where all do, is 0.08 eV.", "Up to 12 eV, the mean ε₂, smoothed, has peaks of 6.2 at 6.5 eV and 7.5 at 8.5 eV."]}, "run_times": {"this_property": ["HSE06 single point with band energies (34 atoms, 16 k-points, bands at 1 k-point): 25 s on 16 vCPUs (AMD EPYC).", "r²SCAN single point with independent-particle optics, 2 runs (34 atoms, 48 k-points): 18 s (1 k-point for the optics, 115 empty bands) and 6.0 min (151 empty bands) on 16 vCPUs (AMD EPYC).", "Together these used 1.8 vCPU-hours."]}}